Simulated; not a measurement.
{"formula": "NbC", "space_group": "Fm-3m", "property": "the optical frequencies, with the atoms that move in each", "method": {"name": "lattice dynamics at Γ, starting from the crystal as relaxed in optB86b-vdW", "program": "VASP 6.6.1", "run_in": "optB86b-vdW", "as_run": ["VASP calculated the vibrations at Γ from displacements in optB86b-vdW, for the relaxed crystal."], "in_general": "The harmonic frequencies at the zone centre of the primitive cell are calculated in the ground state's own method and magnetic order, for a metal or an insulator. They leave out the longitudinal shift, anharmonicity and the rest of the zone, so they can't show that a crystal is stable. Against 15 or more crystals' measurements, r²SCAN's and HSE06's highest frequency was typically 2 or 3% off, more if soft. Our DFT code gives the force constants, or VASP the forces on displaced atoms, from which our own scripts take them. The scripts impose the crystal's symmetry and the acoustic sum rule, and find the modes."}, "notes": ["VASP calculated the vibrations at Γ from displacements in optB86b-vdW, for the relaxed crystal."], "values": {"lowest_optical_vibration_at_Γ_in_cm⁻¹": 530, "highest_vibration_at_Γ_without_the_longitudinal_shift_in_cm⁻¹": 530}, "structure": {"cell": {"a": 4.473}, "sites": [["Nb", "4a", 0, 0, 0], ["C", "4b", 0.5, 0.5, 0.5]], "relaxed_in": "optB86b-vdW", "starting_structure": "a measured one from the Crystallography Open Database"}, "notes_on_the_results": {"notes": ["Optical vibrations at Γ in cm⁻¹: 530 (×3). Its kinetic energy is 89% C and 11% Nb.", "Each element's frequency in cm⁻¹, if one of its atoms moved in every primitive cell, all in step, with the other atoms held, as a root mean square over sites and directions: Nb 179 and C 499. That leaves out the forces between an atom and its own copies, the nearest 3.2 Å away, so an atom that moved alone could be far faster. The root mean square of all the frequencies at Γ, with the three acoustic ones as zero, is 375 cm⁻¹."]}, "run_times": {"this_calculation": ["VASP, optB86b-vdW forces in one displaced cell for Γ phonons, 2 runs (2 atoms, 21×21×21 k-mesh): 77 to 78 s each on 16 vCPUs (AMD EPYC)."]}}